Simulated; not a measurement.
{"formula": "TiVMo2", "space_group": "P4/mmm", "property": "Bader charges", "method": {"name": "r²SCAN, with Bader's analysis of the density", "program": "our DFT code", "known_error": "In our tests on over 100 crystals, our DFT code's and VASP's mean charges of an element differed by 0.01 e in the median, and by about 0.3 e at most, in perchlorates, where our DFT code's match a calculation with all the electrons."}, "notes": ["A Bader charge is not an oxidation state: in a salt it's usually smaller, and in an alloy it also counts how the atoms share the space.", "Our own script averages the atoms' charges, and gives any maximum of the density on a bond between two like atoms of a non-metal or metalloid to those atoms.", "Electrons between the atoms, as in an electride, count as an atom's unless the density has a maximum there."], "structure": {"cell": {"a": 3.086, "c": 6.294}, "sites": [["Ti", "1a", 0, 0, 0], ["V", "1b", 0, 0, 0.5], ["Mo", "2h", 0.5, 0.5, 0.2616]], "relaxed_in": "r²SCAN", "starting_structure": "a calculated one from the Alexandria database"}, "values": {"mean_charges_e": {"Ti": 1.09, "V": 0.62, "Mo": -0.85}, "mean_basin_volumes_Å3": {"Ti": 10.3, "V": 10.9, "Mo": 19.3}}, "ground_state": {"method": "r²SCAN", "program": "our DFT code", "energy_above_hull_meV_per_atom": 64, "magnetic_order": "none"}, "run_times": {"this_property": ["Our DFT code, r²SCAN single point with Bader charges (4 atoms, 3,388 k-points): 26 s on 4 vCPUs (AMD EPYC)."]}}